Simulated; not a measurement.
{"formula": "CaBO2(OH)", "space_group": "P2_1", "property": "Bader charges", "method": {"name": "r²SCAN, with Bader's analysis of the density", "program": "our DFT code", "known_error": "In our tests on over 100 crystals, our DFT code's and VASP's mean charges of an element differed by 0.01 e in the median, and by about 0.3 e at most, in perchlorates, where our DFT code's match a calculation with all the electrons."}, "notes": ["Sites are numbered by element in the order of the structure's list, and are given only where an element's atoms differ by 0.05 e or more.", "A Bader charge is not an oxidation state: in a salt it's usually smaller, and in an alloy it also counts how the atoms share the space.", "Our own script averages the atoms' charges, and gives any maximum of the density on a bond between two like atoms of a non-metal or metalloid to those atoms.", "The remaining notes are on the crystal's structure and ground state.", "The gap in r²SCAN is typically 20 to 30% too narrow, by our tests."], "caution": "The crystal's structure or ground state is in some doubt; see the notes after the results.", "structure": {"cell": {"a": 3.545, "b": 5.418, "c": 6.703, "beta": 93.51}, "sites": [["Ca", "2a", 0.2532, 0, 0.1442], ["H", "2a", 0.4549, 0.1889, 0.5003], ["B", "2a", 0.2693, 0.0055, 0.725], ["O", "2a", 0.2324, 0.7807, 0.8085], ["O", "2a", 0.2361, 0.2187, 0.8293], ["O", "2a", 0.3748, 0.0197, 0.524]], "relaxed_in": "r²SCAN", "starting_structure": "a calculated one from the Materials Project"}, "values": {"mean_charges_e": {"Ca": 1.64, "H": 0.62, "B": 2.41, "O": -1.56}, "charges_of_unlike_sites_e": {"O1": -1.61, "O2": -1.61, "O3": -1.45}, "mean_basin_volumes_Å3": {"Ca": 11.7, "H": 1.8, "B": 1.6, "O": 16.4}}, "ground_state": {"method": "r²SCAN", "program": "our DFT code", "energy_above_hull_meV_per_atom": 8, "magnetic_order": "none"}, "notes_on_the_results": {"notes": ["The remaining notes are on the crystal's structure and ground state.", "The crystal lies 8 meV per atom above another structure of this formula, one from the Materials Project in space group P2_1/c."]}, "run_times": {"this_property": ["Our DFT code, r²SCAN single point with Bader charges (12 atoms, 324 k-points): 39 s on 4 vCPUs (Intel Xeon)."]}}